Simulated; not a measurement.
{"formula": "GaVO4", "space_group": "C2/m", "property": "point defect", "of": {"defect": "Ga on V's site"}, "method": {"name": "HSE06 supercell at one k-point, with the atoms held where r²SCAN left them after a search in PBEsol, and corrected for its size", "program": "VASP 6.6.1, with our DFT code for the band gap and the permittivities, and pydefect 0.10.1 for the correction"}, "notes": ["Charges from 0 to −2 were calculated, in a supercell of 96 atoms whose images lie 9.8 Å apart. There, at one mean-value k-point, away from Γ, VASP relaxed ten defect structures with PBEsol, and then, with r²SCAN, the best at each charge that the defect held. A relaxation stops, often at its first step in the second functional, once it is predicted to gain under 4 meV more in the first or 8 meV in the second, and that gain is counted. One that runs out of steps may have up to 50 meV left. The size correction (after Kumagai and Oba) uses a static permittivity of 16 to 75 by axis.", "Each charge's spin was chosen at a k-point that splits degenerate levels, and in PBEsol unless another came close there, so a higher one may be the true one. Only the nearest neighbours are listed, so longer bonds may be left out.", "In such a compound of V, HSE06's gap may be too wide as well as too narrow, and the levels' depths err with it.", "The remaining notes are on the crystal's structure and ground state.", "In our tests on thirteen oxides of pentavalent V, the gap in r²SCAN was from 13% narrower than the measured one to 30% wider, and more often wider."], "caution": "Some of these results are doubtful; see the notes after them.", "values": {"host_band_gap_eV": 3.71, "stable_charges": [0, -1, -2], "further_charges_may_be_stable": true, "transition_levels": [{"charges": "0/-1", "above_valence_band_eV": 0.8, "below_conduction_band_eV": 2.91}, {"charges": "-1/-2", "above_valence_band_eV": 1.84, "below_conduction_band_eV": 1.87}]}, "structure": {"cell": {"a": 12.028, "b": 3.615, "c": 6.548, "beta": 107.58}, "sites": [["Ga", "4i", 0.1991, 0, 0.3076], ["V", "4i", 0.0996, 0, 0.7348], ["O", "4i", 0.0488, 0, 0.3491], ["O", "4i", 0.1366, 0, 0.9978], ["O", "4i", 0.2557, 0, 0.6515], ["O", "4i", 0.3712, 0, 0.3046]], "relaxed_in": "r²SCAN", "starting_structure": "a calculated one from the Alexandria database"}, "ground_state": {"method": "r²SCAN", "program": "our DFT code", "energy_above_hull_meV_per_atom": 24, "magnetic_order": "none"}, "notes_on_the_results": {"notes": ["VASP then ran HSE06 on three of the defect's structures and on the perfect cell, with the atoms held. Those are the states that were stable in r²SCAN or might become so, and the hybrid hasn't tested any other charge. The valence-band top is the perfect cell's highest level, moved by r²SCAN's step from its k-point to the true top, and the gap of 3.7 eV is HSE06's by our DFT code.", "As the Fermi level rises through the gap, the defect's charge goes from 0 to −1, then −2. (0/−1) lies 0.80 eV above the valence-band top and 2.91 eV below the conduction-band bottom. (−1/−2) lies 1.84 eV above the valence-band top and 1.87 eV below the conduction-band bottom. No positive state was found to be stable in the gap.", "Counting from the valence-band top, the study from r²SCAN's energies, in the same gap, has (0/−1) at 0.96 eV; (−1/−2) at 1.79 eV.", "At a charge of −2, it has 5 O at 1.76 to 2.09 Å, where V had 5 O at 1.64 to 2.11 Å. At a charge of −1, with one unpaired electron and 85% of the atoms' spin on one O, it has 6 O at 1.82 to 2.17 Å, where V had 5 O at 1.64 to 2.11 Å. At a charge of 0, with two unpaired electrons and 70% of the atoms' spin on two O, it has 6 O at 1.88 to 2.18 Å, where V had 5 O at 1.64 to 2.11 Å.", "At a charge of 0, HSE06 leaves a force of 1.2 eV/Å, net of any in the perfect cell, on an atom, so that state might gain up to some tenths of an eV by relaxing.", "No run was made at a positive charge, since the search stops where PBEsol shows no level of the defect's own for more holes, so such a state isn't ruled out.", "The remaining notes are on the crystal's structure and ground state.", "The crystal lies 24 meV per atom above another structure of this formula, one built by analogy with a form of InVO₄, in space group Cmcm."], "on_the_method": {"known_error": "This sort of defect wasn't checked systematically, but donors' levels deeper than 0.1 eV were 0.3 eV from measured ones on average, and anion vacancies' 0.5 eV."}}, "run_times": {"this_property": ["Our DFT code, r²SCAN single point (12 atoms, 80 k-points): 9 s on 4 vCPUs (Intel Xeon).", "Our DFT code, HSE06 single point with band energies (12 atoms, 80 k-points, bands at 7 k-points): 1.8 min on 16 vCPUs (Intel Xeon).", "Our DFT code, r²SCAN single point with band energies (12 atoms, 196 k-points, bands at 4 k-points): 8 s on 4 vCPUs (Intel Xeon).", "Our DFT code, r²SCAN DFPT Γ-point phonons, permittivity and Born charges with their ground state (12 atoms, 108 k-points, further k-points of its own for the field's response): 27 s on 16 vCPUs (AMD EPYC).", "pydefect, finite-size charge corrections, 9 runs: 2 to 4 s each on 4 vCPUs, summing to 28 s.", "Its runs, timed or not, include those on the perfect crystal, and the semilocal search for the defect's structures."]}}